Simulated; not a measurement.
{"formula": "K3NdSi2O7", "space_group": "P6_3/mcm", "property": "effective masses", "method": {"name": "r²SCAN without spin–orbit coupling or phonons, as the bare bands' conductivity masses, averaged over each edge's carriers at 300 K", "program": "Our DFT code and BoltzTraP2 26.3.1", "known_error": "We have no test with 4f electrons in the core, and in our tests against HSE06 with spin–orbit coupling, r²SCAN's mean masses were 8% off for the electrons of 12 semiconductors and 13% off for the holes of nine, which were mostly too light."}, "notes": ["A carrier's mass is the harmonic mean over directions.", "The distance to the next band is the least at one k-point, among the states within 0.1 eV of the edge.", "Real 4f levels, which are left out, can lie within the gap, and then take the place of a band edge.", "The remaining notes are on the crystal's structure and ground state.", "Nd is calculated as trivalent, with its 4f electrons held in the core, so their moment and levels are left out. Its PAW file is pslibrary's, regenerated with an added f projector that was set by agreement with VASP.", "The gap in r²SCAN is usually too narrow, but the 4f levels that are left out, above all Pr's and Tb's, can really lie inside a wide gap, and make the real one narrower still."], "caution": "The crystal's structure or ground state is in some doubt; see the notes after the results.", "structure": {"cell": {"a": 10.074, "c": 14.613}, "sites": [["K", "2b", 0, 0, 0], ["K", "4c", "1/3", "2/3", 0.25], ["K", "12k", 0.33, 0, 0.088], ["Nd", "2a", 0, 0, 0.25], ["Nd", "4d", "1/3", "2/3", 0], ["Si", "12k", 0.3398, 0, 0.6438], ["O", "6g", 0.6, 0, 0.25], ["O", "12k", 0.1789, 0, 0.6441], ["O", "24l", 0.1525, 0.4739, 0.5946]], "relaxed_in": "r²SCAN", "starting_structure": "a calculated one from the Materials Project"}, "values": {"electron_mass_mₑ": 0.59, "electron_masses_by_direction_mₑ": {"in the ab plane": 0.63, "along c": 0.53}, "electron_density_of_states_mass_mₑ": 0.59, "effective_density_of_conduction_states_at_300_K_per_cm3": 1.1e+19, "conduction_bottom_at": "Γ", "distance_to_the_next_conduction_band_eV": 0.48, "hole_mass_mₑ": 2.5, "hole_masses_by_direction_mₑ": {"in the ab plane": 1.8, "along c": 15}, "hole_density_of_states_mass_mₑ": 2.9, "effective_density_of_valence_states_at_300_K_per_cm3": 1.2e+20, "valence_top_at": "Γ", "distance_to_the_next_valence_band_eV": 0.0}, "ground_state": {"method": "r²SCAN", "program": "our DFT code", "energy_above_hull_meV_per_atom": 0, "magnetic_order_without_4f_moments": "none"}, "notes_on_the_results": {"notes": ["The remaining notes are on the crystal's structure and ground state.", "Learned potentials relaxed some other structures of this formula and put them higher, and DFT didn't calculate them, so one may still be lower."]}, "run_times": {"this_property": ["Our DFT code, r²SCAN single point with band energies, 6 runs (78 atoms, 18 k-points): from 25 s (bands at 8 k-points) to 9.4 min (bands at 320 k-points) on 16 vCPUs, summing to 19 min.", "BoltzTraP2, band interpolation and Boltzmann transport (78 atoms, 17 bands, 111 irreducible k-points): 6 s on 4 vCPUs (AMD EPYC).", "Together these used 5.0 vCPU-hours."]}}